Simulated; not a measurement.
{"formula": "LaMnGaO5", "space_group": "Pbam", "property": "altermagnetism and spin splitting", "method": {"name": "r²SCAN+U (U = 1.7 eV on Mn)", "program": "dft", "known_error": "Its classing of a given order agreed with a second analysis for all 137 antiferromagnets in our tests, so it is as sure as the calculated order and structure."}, "notes": ["In the calculated order, spins are opposed in all of the Mn–Mn pairs at 2.78 Å and in none at 2.95 Å. The real crystal's pattern can be another.", "The remaining notes are on the crystal's structure and ground state.", "In our tests on oxides, the gap in r²SCAN with a U missed measured ones by 0.5 eV on average, and was about as often too wide as too narrow.", "r²SCAN+U can choose the wrong magnetic order, or give one to a crystal that really has none."], "structure": {"cell": {"a": 7.64, "b": 8.685, "c": 5.731}, "sites": [["La", "4g", 0.1416, 0.3288, 0], ["Mn", "4e", 0, 0, 0.2572], ["Ga", "4h", 0.1092, 0.6426, 0.5], ["O", "4f", 0, 0.5, 0.2805], ["O", "4g", 0.1503, 0.0504, 0], ["O", "4h", 0.1551, 0.065, 0.5], ["O", "8i", 0.0955, 0.7957, 0.2545]], "relaxed_in": "r²SCAN+U (U = 1.7 eV on Mn)", "starting_structure": "a guess, made by putting other elements into another crystal's structure, and relaxing or resizing it with learned potentials"}, "values": {"is_altermagnet": false, "largest_spin_moment_within_a_sphere_μB": 2.62, "best_other_order_less_best_altermagnet_meV_per_magnetic_atom": -3.2}, "ground_state": {"method": "r²SCAN+U", "program": "dft", "energy_above_hull_meV_per_atom": 0, "magnetic_order": "antiferromagnetic"}, "notes_on_the_results": {"notes": ["It isn't an altermagnet, since a translation takes one spin's atoms to the other's, which makes the two spins' bands the same at every k-point. Of the orders that were searched, the best altermagnet lies 3.2 meV per Mn higher. That compares the best order of each sort on the structure and k-points of the search's rougher runs, and so leaves out what each gains by relaxing."]}}